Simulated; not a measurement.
{"formula": "Li2PaSe3", "space_group": "Immm", "property": "electric field gradients and quadrupole couplings", "method": {"name": "r²SCAN+rVV10", "program": "dft", "known_error": "In our tests on 74 crystals, none a known magnet or with a U, 83 quadrupole couplings lay typically 10% from the measured ones, but small ones can be far off, and in four salts with nearly degenerate d orbitals Fe's Mössbauer splittings were mostly 1.6 to 3 times too large."}, "notes": ["The gradients are for atoms at rest. Vzz is the tensor's principal value of largest size. A coupling is the size of eQVzz/h, for the isotope's tabulated quadrupole moment Q (Stone, IAEA, INDC(NDS)-0833, 2021). A site's number counts its element's sites in the structure's order.", "Spin–orbit coupling is left out, which can move the gradients at and beside Pa. In our tests it moved some heavy elements' by next to nothing, and Bi's in Bi₂Se₃ by over half.", "The gradients are those of the magnetic state, whose order, uneven filling of the orbitals or slight distortion can give a site a gradient or an asymmetry that the structure's symmetry forbids. Where it makes a site's atoms differ, the largest is given. An NQR line leaves out the hyperfine field of that order, which would split it.", "The remaining notes are on the crystal's structure and ground state.", "Few compounds of Pa have been made, so a missing competing phase is likelier than usual.", "A partly filled 5f shell has several states in r²SCAN, and a calculation can end in one that is up to 0.1 eV per atom above the lowest, with another gap and another ranking of the magnetic orders.", "r²SCAN puts the filled 5f levels of protactinium too high and the empty ones too low, so the real gap may be much wider than r²SCAN's.", "With spin–orbit coupling a gap in r²SCAN+rVV10 is usually too narrow, so it needn't be nearer the real one than the gap without.", "r²SCAN+rVV10 can choose the wrong magnetic order, or give one to a crystal that really has none."], "caution": "The crystal's structure or ground state is in some doubt; see the notes after the results.", "values": {"sites": {"Li": {"Vzz_1e21_V_per_m2": 0.013, "asymmetry": 0.44, "Vzz_axis": "along c", "isotope": "7Li", "quadrupole_coupling_size_MHz": 0.013, "highest_NQR_line_MHz": 0.007}, "Pa": {"Vzz_1e21_V_per_m2": null}, "Se1": {"Vzz_1e21_V_per_m2": -1.83, "asymmetry": 0.26}, "Se2": {"Vzz_1e21_V_per_m2": 2.27, "asymmetry": 0.07}}}, "structure": {"cell": {"a": 4.101, "b": 5.675, "c": 11.802}, "sites": [["Li", "4i", 0, 0, 0.3388], ["Pa", "2a", 0, 0, 0], ["Se", "2d", 0.5, 0, 0.5], ["Se", "4j", 0.5, 0, 0.1678]], "relaxed_in": "r²SCAN+rVV10", "starting_structure": "a calculated one, made by putting other elements into a structure from the Materials Project or the Crystallography Open Database and relaxing it with the learned potential PET-OMat"}, "ground_state": {"method": "r²SCAN+rVV10", "program": "dft", "energy_above_hull_meV_per_atom": 0, "magnetic_order": "antiferromagnetic"}, "notes_on_the_results": {"notes": ["In 10²¹ V/m², Vzz comes out as −8.25 (asymmetry 0.26) at Pa. That isn't given as a value, since the f shell may be partly filled, and this calculation can't be relied on for which of its orbitals are filled.", "The remaining notes are on the crystal's structure and ground state.", "The crystal's relaxation began in space group C2/m with 6 atoms in the primitive cell, and ended within 0.03 Å of the higher symmetry of space group Immm.", "The ground state's moments on protactinium are the spins alone, without the orbital moments that spin–orbit coupling brings. The real moments on protactinium, and their order, may be quite different, or they may vanish."]}, "run_times": {"this_property": ["r²SCAN+rVV10 single point with electric field gradients (12 atoms, 180 k-points, spin-polarised): 67 s on 16 vCPUs (AMD EPYC)."]}}